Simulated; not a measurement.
{"formula": "C10H10Cl2N2OS", "space_group": "P-1", "property": "refractive index and optical absorption", "method": {"name": "r²SCAN+rVV10 by independent particles, moved to HSE06's gap, without excitons, local fields, phonons or spin–orbit coupling", "program": "dft", "known_error": "In our tests on three crystals of molecules or rare-gas atoms the refractive index was 6 to 9% too high, partly because their relaxed cells are denser than the measured ones."}, "notes": ["Local fields, which are strong in a molecule or a molecular ion, would lower the index most along its bonds, and can halve the birefringence, though they hardly changed a carbonate's.", "The onsets rest on HSE06's gap, which is too narrow in such crystals, and leave out excitons, which lower a real edge and so take back much of that error, or reverse it. In our two tests, that gap lay 0.3 and 0.4 eV above the measured edge of absorption.", "Coordinates of k are in the reciprocal axes of the conventional cell.", "The remaining notes are on the crystal's structure and ground state.", "In a crystal of molecules, the gap in r²SCAN+rVV10 was typically 35 to 45% narrower than by G₀W₀ in our tests."], "values": {"refractive_index_at_long_wavelengths": 1.84, "electronic_permittivity": 3.37, "refractive_index_at_589_nm": 1.9, "refractive_index_at_589_nm_by_polarisation": {"at 42° from b": 1.6, "at 46° from c": 1.96, "at 40° from a": 2.1}, "birefringence_at_long_wavelengths": 0.413, "birefringence_at_589_nm": 0.5, "abbe_number": 15, "onset_of_direct_absorption_at_1_per_μm_eV": 3.67, "onset_above_band_gap_eV": 0.05, "onset_of_direct_absorption_at_10_per_μm_eV": 3.79, "direct_absorption_at_589_nm_per_μm": 0, "efficiency_of_an_ideal_solar_cell_0.5_μm_thick_by_direct_absorption_percent": 0.7}, "structure": {"cell": {"a": 5.335, "b": 8.783, "c": 12.311, "alpha": 100.58, "beta": 94.16, "gamma": 92.9}, "sites": [["C", "2i", 0.0421, 0.3306, 0.2488], ["C", "2i", 0.0284, 0.766, 0.8526], ["C", "2i", 0.1073, 0.6733, 0.6644], ["C", "2i", 0.2363, 0.3143, 0.7346], ["C", "2i", 0.2441, 0.8646, 0.8673], ["C", "2i", 0.3248, 0.7733, 0.6771], ["C", "2i", 0.351, 0.1435, 0.4406], ["C", "2i", 0.3642, 0.308, 0.6287], ["C", "2i", 0.3697, 0.4254, 0.832], ["C", "2i", 0.3927, 0.8692, 0.7798], ["H", "2i", 0.054, 0.5983, 0.5847], ["H", "2i", 0.0443, 0.35, 0.7201], ["H", "2i", 0.1184, 0.1217, 0.5617], ["H", "2i", 0.2098, 0.4084, 0.2605], ["H", "2i", 0.2143, 0.1973, 0.753], ["H", "2i", 0.2513, 0.4473, 0.9007], ["H", "2i", 0.2973, 0.9374, 0.9473], ["H", "2i", 0.4312, 0.5352, 0.8105], ["H", "2i", 0.4068, 0.6738, 0.5195], ["H", "2i", 0.4388, 0.0543, 0.2081], ["O", "2i", 0.4612, 0.5999, 0.3814], ["N", "2i", 0.2629, 0.1926, 0.5439], ["N", "2i", 0.4627, 0.7637, 0.5839], ["S", "2i", 0.2202, 0.9791, 0.362], ["Cl", "2i", 0.1559, 0.2374, 0.0374], ["Cl", "2i", 0.3513, 0.6552, 0.1162]], "relaxed_in": "r²SCAN+rVV10", "starting_structure": "a measured one from the Crystallography Open Database"}, "ground_state": {"method": "r²SCAN+rVV10", "program": "dft", "energy_above_hull_meV_per_atom": 269, "magnetic_order": "none"}, "notes_on_the_results": {"notes": ["Every transition is moved up by 0.76 eV, which makes the least direct gap 3.62 eV, as in HSE06. That is also its band gap.", "The transition across r²SCAN+rVV10's least direct gap, at the zone-boundary point k = (0.5, −0.5, 0.5), is forbidden or nearly so: its Kane energy 2|p|²/m is under 0.01 eV. The first transition at that point whose mean Kane energy is 1 eV or more lies 0.24 eV higher.", "Some polarisation reaches 1 per μm at 3.64 eV, and each has done so by 4.43 eV. But they don't all reach it at once until 4.80 eV.", "Up to 11 eV, the mean ε₂, smoothed by 0.1 eV, has 6 peaks, of which the lowest in energy and the most prominent are 3.4 at 3.9 eV, 3.5 at 4.8 eV, 2.2 at 5.9 eV and 2.8 at 10.3 eV.", "The remaining notes are on the crystal's structure and ground state.", "Its volume ends 6% smaller than in the measured structure from which it began. The calculation leaves out thermal and zero-point expansion."]}, "run_times": {"this_property": ["HSE06 single point with band energies (52 atoms, 20 k-points, bands at 6 k-points): 43 s on 32 vCPUs (Intel Xeon).", "r²SCAN+rVV10 single point with independent-particle optics (52 atoms, 36 k-points, 18-point k-mesh for the optics, 218 bands, k·p interpolation between the k-points): 97 s on 16 vCPUs (Intel Xeon).", "r²SCAN+rVV10 single point with independent-particle optics (52 atoms, 36 k-points, 1 k-point for the optics, 75 empty bands): 28 s on 16 vCPUs (Intel Xeon).", "Together these used 56 vCPU-minutes."]}}